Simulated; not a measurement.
{"formula": "Ni6Cu5Zn", "space_group": "Immm", "property": "orbital make-up of the electronic states", "method": {"name": "r²SCAN, with Löwdin's projections of the states", "program": "our DFT code", "known_error": "In our tests on 61 crystals, our DFT code and VASP agreed within 0.05 eV on a centre and 1 point on a share nine times in ten, but another choice of orbitals often changes a share by 10 to 60% of itself, and typically moves a centre by 0.1 eV, or by 0.3 for an early metal's d and 0.7 for a metal's p."}, "notes": ["Our DFT code projects the states on free atoms' orbitals, made orthogonal by Löwdin's method, and our own script averages over energy, so counts and shares are approximate.", "A shell's centre is the mean energy of the middle 80% of its filled states, over all its element's atoms, and its marks are the means around their 10% and 90% points. Its count includes its share of the bonds, so a formally empty shell has one too.", "In our tests against measurement (in arXiv:1505.05245 and arXiv:2007.11150), r²SCAN put the d states of Zn and Cd 1.6 to 3.2 eV too high.", "Energies are from the Fermi level, and states are counted down to −12 eV, or −17 for Zn 3d. A shell may have gaps between its marks, so its centre is a mean and needn't be a level. Weight in a distant band can pull a mark far out, and the centre too.", "Densities of states are of both spins, and are converged to about 5%, except beside narrow peaks and in dips. Those at the Fermi level are averaged over about 0.1 eV, so beside a steep edge they take in its tail.", "The rest of the states lies in shells that aren't named, such as most elements' outer s, or in no orbital, as between the atoms. Most metals' empty p shells aren't projected on, so their neighbours' counts and shares take in part of that weight."], "caution": "The crystal's structure or ground state is in some doubt; see the notes after the results.", "values": {"filled_shells": {"Ni 3d": {"electrons_per_atom": 9.0, "centre_eV": -1.48, "lower_mark_eV": -3.6, "upper_mark_eV": -0.4}, "Cu 3d": {"electrons_per_atom": 9.7, "centre_eV": -2.95, "lower_mark_eV": -4.3, "upper_mark_eV": -1.2}, "Zn 3d": {"electrons_per_atom": 10.0, "centre_eV": -7.3, "lower_mark_eV": -7.4, "upper_mark_eV": -6.5}}, "states_at_the_fermi_level_per_eV_per_atom": 0.78, "mean_states_per_eV_per_atom_in_ranges_from_the_fermi_level": {"−1.5 to 0 eV": 2.13, "−0.3 to 0 eV": 1.46, "0 to 0.3 eV": 0.57, "0 to 1.5 eV": 0.36}, "shares_at_the_fermi_level_percent": {"Ni 3d": 70, "Cu 3d": 14, "the rest": 16}, "states_at_the_fermi_level_per_eV_per_atom_of_its_element": {"Ni 3d": 1.09, "Cu 3d": 0.27, "Zn 3d": 0.016}}, "structure": {"cell": {"a": 3.566, "b": 6.933, "c": 10.68}, "sites": [["Ni", "4g", 0, 0.2495, 0], ["Ni", "8l", 0, 0.2502, 0.3328], ["Cu", "2b", 0, 0.5, 0.5], ["Cu", "4i", 0, 0, 0.1662], ["Cu", "4j", 0.5, 0, 0.3312], ["Zn", "2c", 0.5, 0.5, 0]], "relaxed_in": "r²SCAN", "starting_structure": "a calculated one from the Alexandria database"}, "ground_state": {"method": "r²SCAN", "program": "our DFT code", "energy_above_hull_meV_per_atom": 66, "magnetic_order": "ferromagnetic", "kind_of_order_is_decided_in_this_method": false}, "notes_on_the_results": {"notes": ["Within 1.5 eV of the Fermi level the density of states, per eV and atom and averaged over about 0.1 eV, is highest (2.78) at −0.50 eV. Within 1.5 eV of the Fermi level it is lowest (0.27) at +0.95 eV.", "The remaining notes are on the crystal's structure and ground state.", "The magnetic order is undecided, since the lowest states are too close to rank with confidence. DFT often gives a metal weak moments that the real one lacks, so this one's may not be real."]}, "run_times": {"this_property": ["Our DFT code, r²SCAN single point with density of states (12 atoms, 11×11×11 k-mesh, 21×21×21 k-mesh for the density of states, spin-polarised): 3.9 min on 16 vCPUs (AMD EPYC)."]}}